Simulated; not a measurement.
{"formula": "FeSbS", "space_group": "Pbca", "property": "electric field gradients and quadrupole couplings", "method": {"name": "r²SCAN", "program": "dft", "known_error": "In our tests on 74 crystals, 83 quadrupole couplings of various elements lay typically 10% from the measured ones, and within 25% four times in five, though small ones can be far off."}, "notes": ["The gradients are for atoms at rest. Vzz is the tensor's principal value of largest size. A coupling is the size of eQVzz/h, for the isotope's tabulated quadrupole moment Q (Stone, IAEA, INDC(NDS)-0833, 2021).", "Spin–orbit coupling is left out, which can move the gradients at and beside Sb. In our tests it moved some heavy elements' by next to nothing, and Bi's in Bi₂Se₃ by over half."], "caution": "The crystal's structure or ground state is in some doubt; see the notes after the results.", "values": {"sites": {"Fe": {"Vzz_1e21_V_per_m2": -6.43, "asymmetry": 0.14}, "Sb": {"Vzz_1e21_V_per_m2": 35.6, "asymmetry": 0.18, "Vzz_axis": "towards a neighbouring S", "isotope": "121Sb", "quadrupole_coupling_size_MHz": 467, "highest_NQR_line_MHz": 139}, "S": {"Vzz_1e21_V_per_m2": -4.57, "asymmetry": 0.3, "isotope": "33S", "quadrupole_coupling_size_MHz": 7.68, "highest_NQR_line_MHz": 3.89}}}, "structure": {"cell": {"a": 5.905, "b": 5.927, "c": 11.184}, "sites": [["Fe", "8c", 0.0153, 0.1186, 0.1004], ["Sb", "8c", 0.1244, 0.0046, 0.3198], ["S", "8c", 0.1396, 0.7281, 0.5664]], "relaxed_in": "r²SCAN", "starting_structure": "a guess, made by putting other elements into another crystal's structure, and relaxing or resizing it with learned potentials"}, "ground_state": {"method": "r²SCAN", "program": "dft", "energy_above_hull_meV_per_atom": 127, "magnetic_order": "none"}, "notes_on_the_results": {"notes": ["By Löwdin's projections, Sb's p orbital along the axis of Vzz holds 0.82 electrons, and the two across it 1.18 each on average. These counts move charge from anions to cations, so they compare only between sites with like neighbours, and to about 0.03 electron. In our tests such counts followed large changes of a gradient, but not always those of about 10%.", "The remaining notes are on the crystal's structure and ground state.", "Another structure of this formula, a measured one (COD 9000017) in space group P2_1/c, lies 13 meV per atom below the crystal.", "Without spin–orbit coupling, a narrow gap in r²SCAN of a compound of Sb, Te, Hg or Tl can be too wide as well as too narrow."]}, "run_times": {"this_property": ["r²SCAN single point with electric field gradients (24 atoms, 100 k-points): 10 s on 16 vCPUs (Intel Xeon).", "r²SCAN single point (24 atoms, 100 k-points): 23 s on 16 vCPUs (Intel Xeon).", "Together these used 8.8 vCPU-minutes."]}}